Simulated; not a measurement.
{"material": "amorphous SiO₂/largely crystalline HfO₂ with an oxide layer of 75% Ho and 25% Ge", "family": "dipole layers between amorphous silica and largely crystalline hafnia", "design": {"dopant": "Ho", "codopant": "Ge", "share": 25}, "added_cations_1e14_per_cm2": {"Ge": 1.81, "Ho": 5.44}, "method": "Learned potentials made this structure. NEP89 quenched the two films, and PET-MAD relaxed them, and then, with every mass set to 25 u, melted the middle of the stack at 5000 K, held it at 3200 K for 4.5 ps, cooled it to 1400 K in 9 ps and then to 100 K, and relaxed it. r²SCAN in our DFT code at 500 eV (PAW, Γ point, dipole correction) then relaxed it for up to 12 steps, towards 0.12 eV/Å. Atoms tagged 0 stayed where the potentials put them, and those tagged 2 moved as one body. The undoped stacks' and crystalline oxides' values were calculated beforehand in our DFT code, with the same PAW files. A threshold shift is the vacuum step of a blank, which is the same stack with a layer of HfO₂, less this stack's. The learned potential is poor for open 4f shells, so it melted Y in place of Ho, and only the DFT relaxation tells the two apart. There Ho is trivalent, with its 4f electrons held in the core, so their levels are left out of the gap.", "check_against_measurements": "This method missed its check: for six elements, differences between mean shifts were 0.32 V off, where 0.25 was allowed and predicting no change gives 0.44. That supports a large change's direction, and not its size. The other quantities are unchecked. No measured shift was compared for Ge. No measured shift was compared for Ho.", "limits": "There is no silicon channel, gate metal or fixed charge, and the layer was put at the interface by hand. The potentials have no explicit long-range electrostatics. PET-MAD's energies favour large dipoles more than r²SCAN's do, so it probably exaggerates differences between layers. The slab's free faces can set its gap. The melt's height is fixed by an assumed volume for each oxide, which the added thickness mostly repeats.", "note": "This is one small glass. Its step scatters from glass to glass by 0.6 to 1.2 V, depending on the layer, so only the mean of many is a prediction. A state's shares are as our DFT code divides it among the atoms, and another division would give other shares.", "caution": "Some of these results are doubtful; see the notes after them.", "zero_of_the_shifts": "The blank only adds HfO₂ to HfO₂, which should shift nothing, yet its vacuum step lies 0.26 ± 0.05 V from that of the stack with no layer, for an unknown cause. So the zero of these shifts is unsure by about that much, and those from the blank were mostly more negative than the measured ones.", "threshold_shift_of_all_cells_V": {"mean": -0.332, "standard_error": 0.077, "cells": 127, "mean_from_the_stack_with_no_layer": -0.067}, "r2SCAN": {"vacuum_step_hafnia_less_silica_eV": -0.424, "slab_gap_eV": 4.117, "highest_filled_state_shares": {"O": 0.95, "Si": 0.0, "Hf": 0.03, "Ho": 0.01, "Ge": 0.01}, "lowest_empty_state_shares": {"O": 0.54, "Si": 0.04, "Hf": 0.27, "Ho": 0.08, "Ge": 0.07}, "threshold_shift_V": -1.271, "largest_force_left_eV_per_angstrom": 0.113, "dopants": {"Ge": {"effective_coordination_number": 4.44, "oxygen_bond_angstrom": 1.783, "share_of_its_oxygens_on_Si": 0.0, "share_of_its_oxygens_on_Hf": 0.89}, "Ho": {"effective_coordination_number": 4.99, "oxygen_bond_angstrom": 2.222, "share_of_its_oxygens_on_Si": 0.37, "share_of_its_oxygens_on_Hf": 0.63}}, "Si_O_Si_bridges": 44, "oxygens_on_one_Si": 8, "O_O_bonds": 0}, "structure_from_the_learned_potentials": {"cell_angstrom": [10.5, 10.5, 29.0], "elements": "O O O O O Si Si O O O O O O O Si O O Si O O O Si Si Si Si O O Si O O O Si O Si O O O O O O O Si O O O Si O Si O O Si Si O O Si O Si O O Si Si O O O Si O Si O O Si O Si O O O O Hf Hf O Hf Hf O O O O O O O O Hf O O Hf Hf O Hf O Hf Hf O O O Hf O Hf Hf O Hf O Hf O O O O Hf O Hf Hf O Hf O Hf O Hf O O O O O O O O O O O O O O O Hf Hf Hf O O O O O Ho O O O O Ge Ho O O Ho Ho Ho Ge O O O O Ho", "tags": "000100001100000111100001011101001111100100100110101111101101001110011110211212212211111222212122211111211222112122121222111211122212112221212112111111111111111111111", "positions_angstrom": [[8.595, 2.858, 5.246], [7.49, 2.323, 7.556], [4.572, 2.184, 7.84], [4.827, 4.096, 12.119], [8.938, 7.068, 8.497], [7.246, 3.088, 6.147], [4.482, 1.883, 6.251], [7.182, 4.684, 6.429], [0.243, 2.283, 10.788], [5.378, 10.303, 8.915], [0.291, 10.341, 7.91], [3.583, 8.041, 5.794], [9.866, 8.601, 6.204], [5.073, 6.066, 6.358], [10.054, 2.414, 5.848], [10.032, 4.583, 11.762], [2.218, 4.174, 11.827], [4.964, 1.371, 9.194], [5.988, 1.978, 10.298], [5.875, 2.416, 5.567], [7.478, 7.368, 6.396], [3.532, 6.531, 6.398], [8.811, 2.454, 8.478], [4.052, 7.802, 11.929], [6.568, 6.095, 6.933], [8.853, 3.679, 9.522], [3.427, 0.858, 9.767], [4.857, 0.902, 13.588], [2.935, 6.519, 7.919], [3.569, 4.552, 9.669], [10.207, 0.818, 5.51], [3.209, 9.513, 6.382], [1.212, 1.408, 13.483], [7.09, 6.809, 12.369], [5.61, 7.574, 12.322], [4.398, 2.039, 14.69], [8.874, 1.108, 9.33], [2.65, 5.409, 5.584], [6.499, 6.269, 8.554], [8.197, 2.632, 11.772], [4.184, 0.282, 6.006], [2.167, 3.931, 6.125], [1.195, 5.68, 9.938], [8.343, 9.506, 8.023], [10.048, 2.59, 7.458], [7.621, 6.89, 9.53], [6.209, 1.779, 13.022], [9.527, 10.202, 8.92], [7.562, 6.076, 10.942], [0.786, 3.398, 5.422], [3.703, 4.785, 11.27], [1.734, 7.343, 13.856], [9.58, 9.431, 10.382], [3.825, 8.793, 10.628], [0.974, 5.274, 11.538], [2.064, 4.099, 7.76], [3.886, 9.766, 9.357], [2.304, 6.472, 15.117], [1.741, 9.798, 5.786], [9.493, 3.246, 10.98], [8.673, 8.107, 7.228], [3.147, 9.31, 7.984], [1.11, 6.438, 12.621], [5.256, 10.054, 14.307], [8.135, 9.155, 11.16], [3.262, 2.797, 5.721], [2.335, 5.307, 8.83], [7.218, 8.377, 10.066], [7.442, 0.054, 11.544], [6.972, 1.597, 11.58], [8.153, 8.127, 12.461], [0.245, 10.005, 6.32], [4.182, 2.948, 23.687], [8.093, 9.743, 19.541], [1.463, 2.638, 16.041], [1.74, 2.947, 23.748], [6.525, 3.136, 18.362], [2.889, 4.696, 23.322], [9.389, 8.196, 21.734], [9.506, 8.146, 19.608], [0.301, 6.446, 22.224], [9.43, 9.951, 23.684], [4.687, 2.392, 17.752], [9.917, 1.57, 17.899], [8.19, 6.61, 16.291], [2.345, 1.238, 17.984], [3.249, 8.357, 17.233], [9.429, 2.95, 23.686], [6.988, 2.948, 23.741], [2.888, 1.196, 23.321], [6.669, 1.199, 21.923], [2.739, 2.993, 19.783], [8.135, 4.698, 23.315], [1.215, 2.954, 18.352], [1.74, 9.944, 23.747], [0.303, 2.948, 22.218], [9.392, 1.204, 21.73], [8.447, 1.187, 16.449], [3.893, 1.201, 19.428], [7.608, 9.876, 16.27], [5.306, 6.878, 16.313], [7.843, 4.666, 17.984], [2.888, 8.195, 23.324], [9.438, 2.548, 15.083], [3.439, 6.202, 16.708], [5.551, 6.448, 22.214], [6.665, 4.699, 21.924], [8.136, 8.197, 23.316], [5.416, 10.11, 20.154], [3.518, 2.899, 16.261], [4.141, 1.199, 21.736], [5.364, 4.91, 18.114], [6.989, 6.449, 23.739], [4.182, 9.951, 23.693], [6.767, 6.433, 17.761], [4.14, 8.202, 21.737], [9.244, 4.815, 19.581], [8.138, 1.199, 23.313], [1.417, 1.197, 21.932], [0.304, 9.946, 22.217], [8.05, 3.043, 19.825], [3.951, 4.711, 19.592], [10.36, 4.461, 17.874], [5.551, 2.948, 22.215], [3.101, 6.481, 18.89], [0.531, 8.213, 14.434], [5.054, 0.014, 17.802], [1.415, 4.699, 21.936], [1.742, 6.446, 23.754], [4.184, 6.448, 23.69], [0.072, 10.011, 19.999], [6.99, 9.949, 23.742], [0.06, 2.93, 20.059], [10.244, 8.395, 17.74], [9.386, 4.704, 21.731], [4.138, 4.702, 21.734], [9.43, 6.447, 23.695], [5.228, 6.438, 20.173], [1.417, 8.192, 21.935], [9.064, 1.233, 19.693], [5.55, 9.949, 22.218], [4.166, 8.131, 19.497], [7.257, 2.893, 16.279], [6.667, 8.199, 21.925], [3.565, 6.37, 11.39], [7.349, 1.169, 18.32], [4.266, 4.549, 15.488], [9.362, 8.49, 15.727], [3.866, 0.795, 12.375], [2.694, 4.344, 17.623], [3.034, 8.146, 13.16], [0.042, 6.418, 20.115], [0.456, 1.634, 14.965], [1.529, 9.703, 18.025], [10.23, 0.177, 15.714], [2.942, 9.774, 19.656], [5.197, 9.093, 16.162], [9.002, 4.519, 16.158], [5.795, 3.957, 13.997], [6.518, 10.028, 18.749], [7.096, 5.696, 13.526], [5.318, 2.934, 20.069], [8.124, 6.688, 19.333], [6.034, 8.285, 18.377], [2.133, 1.802, 11.646]]}, "structure_after_r2SCAN": {"cell_angstrom": [10.5, 10.5, 29.0], "elements": "O O O O O Si Si O O O O O O O Si O O Si O O O Si Si Si Si O O Si O O O Si O Si O O O O O O O Si O O O Si O Si O O Si Si O O Si O Si O O Si Si O O O Si O Si O O Si O Si O O O O Hf Hf O Hf Hf O O O O O O O O Hf O O Hf Hf O Hf O Hf Hf O O O Hf O Hf Hf O Hf O Hf O O O O Hf O Hf Hf O Hf O Hf O Hf O O O O O O O O O O O O O O O Hf Hf Hf O O O O O Ho O O O O Ge Ho O O Ho Ho Ho Ge O O O O Ho", "tags": "000100001100000111100001011101001111100100100110101111101101001110011110211212212211111222212122211111211222112122121222111211122212112221212112111111111111111111111", "positions_angstrom": [[8.595, 2.858, 5.246], [7.49, 2.323, 7.556], [4.572, 2.184, 7.84], [5.016, 4.375, 12.01], [8.938, 7.068, 8.497], [7.246, 3.088, 6.147], [4.482, 1.883, 6.251], [7.182, 4.684, 6.429], [0.331, 2.646, 10.338], [5.475, 10.331, 8.787], [0.291, 10.341, 7.91], [3.583, 8.041, 5.794], [9.866, 8.601, 6.204], [5.073, 6.066, 6.358], [10.054, 2.414, 5.848], [10.068, 4.737, 11.674], [2.278, 4.406, 11.872], [5.074, 1.381, 9.15], [6.14, 2.006, 10.194], [5.875, 2.416, 5.567], [7.478, 7.368, 6.396], [3.532, 6.531, 6.398], [8.811, 2.454, 8.478], [4.186, 7.889, 11.864], [6.568, 6.095, 6.933], [8.723, 3.774, 9.417], [3.53, 0.854, 9.687], [4.908, 1.266, 13.319], [2.935, 6.519, 7.919], [3.521, 4.518, 9.698], [10.207, 0.818, 5.51], [3.209, 9.513, 6.382], [1.13, 1.807, 12.989], [7.218, 6.879, 12.394], [5.693, 7.527, 12.374], [4.549, 2.297, 14.543], [8.894, 1.114, 9.339], [2.65, 5.409, 5.584], [6.499, 6.269, 8.554], [8.413, 2.652, 11.66], [4.184, 0.282, 6.006], [2.167, 3.931, 6.125], [1.2, 5.771, 9.882], [8.343, 9.506, 8.023], [10.048, 2.59, 7.458], [7.626, 6.903, 9.532], [6.37, 2.004, 12.898], [9.527, 10.202, 8.92], [7.635, 6.126, 10.962], [0.786, 3.398, 5.422], [3.776, 4.94, 11.257], [1.707, 7.701, 13.63], [9.617, 9.437, 10.367], [4.09, 8.892, 10.579], [1.011, 5.447, 11.493], [2.064, 4.099, 7.76], [4.0, 9.794, 9.278], [2.181, 6.867, 14.935], [1.741, 9.798, 5.786], [9.551, 3.451, 10.806], [8.673, 8.107, 7.228], [3.147, 9.31, 7.984], [1.072, 6.693, 12.478], [5.142, 10.279, 13.773], [8.169, 9.206, 11.142], [3.262, 2.797, 5.721], [2.335, 5.307, 8.83], [7.236, 8.4, 10.075], [7.512, 0.118, 11.534], [7.134, 1.691, 11.486], [8.222, 8.224, 12.463], [0.245, 10.005, 6.32], [4.314, 3.66, 23.16], [8.186, 10.432, 18.979], [1.489, 3.226, 15.478], [1.873, 3.659, 23.22], [6.586, 3.821, 17.896], [3.022, 5.409, 22.794], [9.522, 8.908, 21.206], [9.598, 8.833, 19.095], [0.434, 7.158, 21.696], [9.563, 10.664, 23.156], [4.755, 3.039, 17.363], [9.975, 2.216, 17.402], [8.208, 7.372, 15.916], [2.43, 1.908, 17.422], [3.334, 8.962, 16.87], [9.562, 3.663, 23.158], [7.121, 3.661, 23.213], [3.021, 1.908, 22.794], [6.802, 1.911, 21.395], [2.786, 3.583, 19.323], [8.268, 5.41, 22.787], [1.202, 3.6, 17.834], [1.873, 10.657, 23.219], [0.436, 3.66, 21.69], [9.525, 1.917, 21.202], [8.479, 1.845, 15.956], [3.971, 1.838, 18.955], [7.606, 10.551, 15.812], [5.339, 7.457, 15.898], [7.875, 5.345, 17.467], [3.022, 8.907, 22.796], [9.444, 3.217, 14.605], [3.531, 6.684, 16.348], [5.684, 7.161, 21.686], [6.798, 5.411, 21.396], [8.269, 8.91, 22.788], [5.542, 10.856, 19.629], [3.509, 3.355, 15.877], [4.274, 1.911, 21.208], [5.362, 5.543, 17.626], [7.122, 7.161, 23.211], [4.315, 10.663, 23.165], [6.772, 7.088, 17.4], [4.273, 8.915, 21.209], [9.339, 5.513, 19.042], [8.271, 1.911, 22.785], [1.55, 1.91, 21.404], [0.437, 10.658, 21.689], [8.138, 3.734, 19.313], [3.979, 5.263, 19.135], [10.376, 5.097, 17.307], [5.684, 3.66, 21.687], [3.177, 7.063, 18.478], [0.557, 8.713, 14.042], [5.088, 0.658, 17.272], [1.548, 5.411, 21.408], [1.875, 7.158, 23.226], [4.318, 7.161, 23.162], [0.186, 10.702, 19.471], [7.123, 10.661, 23.214], [0.134, 3.638, 19.544], [10.344, 9.103, 17.24], [9.519, 5.416, 21.203], [4.271, 5.415, 21.206], [9.563, 7.16, 23.167], [5.419, 7.162, 19.596], [1.55, 8.905, 21.407], [9.118, 1.904, 19.194], [5.684, 10.662, 21.69], [4.234, 8.773, 18.971], [7.246, 3.563, 15.759], [6.8, 8.912, 21.397], [3.623, 6.528, 11.217], [7.398, 1.872, 17.819], [4.329, 4.972, 15.083], [9.384, 9.141, 15.309], [3.944, 1.467, 12.112], [2.729, 4.896, 17.187], [3.102, 8.334, 12.979], [0.156, 7.115, 19.574], [0.43, 2.257, 14.454], [1.623, 10.374, 17.567], [10.181, 0.816, 15.212], [3.03, 10.452, 19.175], [5.223, 9.63, 15.755], [8.897, 5.264, 15.561], [5.96, 4.154, 13.917], [6.59, 10.725, 18.188], [7.432, 5.817, 13.588], [5.417, 3.662, 19.598], [8.232, 7.359, 18.863], [6.125, 8.985, 17.871], [2.173, 2.114, 11.236]]}, "notes_on_the_results": {"known_limit": "Where our DFT code holds a lanthanide's 4f shell in the core, it uses pslibrary's PAW files with an added f projector. That projector was set by agreement with VASP, so a repeat in VASP isn't wholly independent. "}, "run_times": ["melt and quench of 2 cells with the learned potential PET-MAD, 64 runs (165 atoms): 2,125 to 6,753 s each on 4 vCPUs (AMD EPYC, Intel Xeon).", "r²SCAN relaxation in our DFT code, 128 runs (165 atoms): 125 to 867 s each on 16 vCPUs (AMD EPYC, Intel Xeon).", "HSE06 single point in our DFT code, 4 runs (165 atoms): 452 to 1,089 s each on 16 vCPUs (AMD EPYC, Intel Xeon)."]}